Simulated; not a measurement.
{"formula": "Rh2CoSn", "space_group": "I4/mmm", "property": "surface energy and work function", "of": {"face": "(1 0 1)", "termination": "half a plane of Sn, with Rh at 0.89 Å beneath it as cut"}, "method": {"name": "r²SCAN on a slab", "program": "dft", "known_error": "In our r²SCAN tests on four faces of Fe and Ni, work functions were 0.25 to 1.0 eV too low, and Fe's mean surface energy matched measurement; other magnets' are untested."}, "notes": ["The slab was started in the crystal's magnetic order, and no other was tried at the face.", "The surface stress is rough: in our test on one face of a metal, it went from 0.8 to 1.9 N/m with the mesh and the thickness.", "The moments are sizes, for each element's outermost atoms, however deep those lie. Each is within a sphere whose radius is about 0.4 of its atom's shortest bond, so a change in that bond at the face changes the value by that alone.", "The cut leaves half of one plane on each side, and a face that ends in a whole plane can have very different values.", "The cut breaks 24.2 Rh–Sn (2.67 Å), 12.1 Co–Sn (3.03 Å), 12.1 Rh–Co (2.67 Å) and 12.1 Rh–Rh (3.03 Å) bonds per nm², for the two new faces together.", "The slab is bare and stoichiometric. A learned potential (PET-OMat) chose its cut and starting positions, from which r²SCAN relaxed it. A reconstruction may have been missed, and no other thickness was tried.", "The values leave out spin–orbit coupling.", "The remaining notes are on the crystal's structure and ground state.", "r²SCAN puts the magnetic metals Cr, Fe and Co too low in energy beside many of their compounds, so one that has been made can seem unstable, most of all where that element is among its competing phases.", "r²SCAN can give a metal moments that are too large, or that the real one lacks, and can choose the wrong order."], "values": {"surface_energy_J_per_m2": 1.94, "work_function_eV": 4.61, "tensile_surface_stress_averaged_over_directions_N_per_m": 2.8, "outer_atoms_move_out_from_slab_middle_A": {"Sn": -0.07}, "moment_within_spheres_of_topmost_atoms_μB": {"Rh": 0.41, "Co": 2.24}, "their_moment_within_spheres_in_the_crystal_μB": {"Rh": 0.39, "Co": 2.13}}, "structure": {"cell": {"a": 4.29, "c": 6.389}, "sites": [["Rh", "4d", 0, 0.5, 0.25], ["Co", "2a", 0, 0, 0], ["Sn", "2b", 0, 0, 0.5]], "relaxed_in": "r²SCAN", "starting_structure": "a calculated one from the Materials Project", "slab": {"atoms": 32, "thickness_A": 14.2, "surface_cell": {"a": 4.41, "b": 7.5, "gamma": 91.7}}}, "ground_state": {"method": "r²SCAN", "program": "dft", "energy_above_hull_meV_per_atom": 15, "magnetic_order": "ferromagnetic"}, "notes_on_the_results": {"notes": ["Another cut of this face gives 1.96 J/m², as the mean of its two sides.", "Another cut of this face gives 1.81 J/m²."]}, "run_times": {"this_property": ["The learned potential PET-OMat, first guess at the structure, which DFT may not use (4 atoms): 11 s on 4 vCPUs (AMD EPYC).", "The learned potential PET-OMat, screening and relaxations of candidate slabs, 3 runs (at most 96 atoms): from 21 s (1 face) to 2.7 min (14 faces) on 16 vCPUs, summing to 3.7 min.", "r²SCAN relaxation in a fixed cell, 6 runs (spin-polarised, cell with vacuum): from 34 s (16 atoms, 81 k-points, 5 steps) to 5.6 min (32 atoms, 45 k-points, 5 steps) on 16 vCPUs (AMD EPYC), summing to 15 min.", "r²SCAN single point, 8 runs (spin-polarised): from 40 s (8 atoms, 1,701 k-points) to 5.6 min (32 atoms, 104 k-points, cell with vacuum) on 16 vCPUs (AMD EPYC), summing to 20 min.", "r²SCAN single point, 3 runs (4 atoms, spin-polarised): from 87 s (3,549 k-points) to 2.6 min (3,510 k-points) on 4 vCPUs (AMD EPYC), summing to 5.6 min.", "Together these used 11 vCPU-hours.", "These runs were for 6 cuts of its faces together."]}}